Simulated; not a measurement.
{"formula": "ScMgRhIr", "space_group": "F-43m", "property": "plasma frequency and Fermi velocity", "method": {"name": "r²SCAN", "program": "The DFT code and BoltzTraP2 26.3.1", "known_error": "In our tests on 28 metals, its plasma frequencies missed the measured ones by 13% in the median and were mostly too high, most of all in the magnets Fe and FeSn, at 1.7 and 2.6 times the measured."}, "notes": ["BoltzTraP2 interpolated the bands from 286 irreducible k-points. The sums over the Fermi surface are at 300 K, without spin–orbit coupling. The plasma frequency is Drude's, unscreened. All electrons are taken to have one mean free path λ, which isn't calculated. Correlations that make electrons heavier are left out."], "structure": {"cell": {"a": 6.301}, "sites": [["Sc", "4a", 0, 0, 0], ["Mg", "4b", 0.5, 0.5, 0.5], ["Rh", "4c", 0.25, 0.25, 0.25], ["Ir", "4d", 0.75, 0.75, 0.75]], "relaxed_in": "r²SCAN", "starting_structure": "a calculated one from the Alexandria database"}, "values": {"plasma_frequency_eV": 6.67, "rms_fermi_velocity_1e5_m_per_s": 8.09, "resistivity_times_mean_free_path_1e-16_ohm_m2": 9.14}, "ground_state": {"method": "r²SCAN", "program": "dft", "energy_above_hull_meV_per_atom": 9, "magnetic_order": "none"}, "notes_on_the_results": {"notes": ["On their own k-mesh, these sums have 0.41 states per eV and atom at the Fermi level."]}, "run_times": {"this_property": ["r²SCAN single point with band energies, 5 runs (4 atoms, 9×9×9 k-mesh): from 7 s (bands at 56 k-points) to 17 s (bands at 320 k-points) on 4 vCPUs (AMD EPYC), summing to 53 s.", "BoltzTraP2, band interpolation and Boltzmann transport, 3 runs (4 atoms, 3 bands): from 7 s (56 irreducible k-points) to 8 s (286 irreducible k-points) on 4 vCPUs (AMD EPYC), summing to 23 s.", "Together these used 5.1 vCPU-minutes."]}}